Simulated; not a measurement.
{"formula": "CoPd3", "space_group": "R-3m", "property": "relaxed structure and formation energy", "method": {"name": "r²SCAN", "program": "dft", "known_error": "On magnetic metals in our tests, it missed measured formation enthalpies by 0.08 eV per atom and volumes by 2% on average. Its competing phases and elements may have used one too. Put on one zero, their energies agreed within 0.13 meV per atom in nine of ten, but about one magnetic run in fifty ended in another state."}, "notes": ["A learned potential took the relaxation's first steps, and DFT finished it. No distortion of lower symmetry was looked for, except any that an order of spins or orbitals brings, so the crystal may be unstable against one.", "The hull is built from a list of measured and predicted phases of these elements, in the same method. Most of those were relaxed by a learned potential and then loosely by DFT, which in a few left the potential's cell as it was.", "In our tests the cohesive energies of 22 transition metals missed by 0.4 eV per atom on average, and a compound carries its elements' errors in proportion.", "The states at the Fermi level are averaged over about 0.1 eV.", "A label such as Pd1 counts that element's sites, in the structure's order.", "The formation energy is relative to ferromagnetic fcc Co (lower in r²SCAN than its usual form) and fcc Pd (ferromagnetic in r²SCAN, unlike the real metal; the moments lower it by about 10 meV per atom).", "r²SCAN puts the magnetic metals Cr, Fe and Co too low in energy beside many of their compounds, so one that has been made can seem unstable, most of all where that element is among its competing phases. In our tests, the formation energies of CoSb, Co₂P, Zr₂Co, HfCo₂, FeGe, FeSi and Cr₃Si lay about 0.1 to 0.2 eV per atom above measured ones, but those of Pt's alloys with Cr or Fe (CrPt₃, FePt, FePt₃ and Fe₃Pt) lay about as far below.", "r²SCAN can give a metal moments that are too large, or that the real one lacks, and can choose the wrong order."], "values": {"formation_energy_eV_per_atom": 0.007, "energy_above_hull_meV_per_atom": 30, "cohesive_energy_eV_per_atom": 4.25, "band_gap_eV": 0.0, "states_at_fermi_level_per_eV_per_atom": 0.84, "unenhanced_sommerfeld_coefficient_mJ_per_K2_per_mol_of_atoms": 1.99, "density_g_per_cm3": 11.17, "volume_Å3_per_atom": 14.06, "magnetic_order": "ferromagnetic", "kind_of_order_is_decided_in_this_method": true, "net_moment_μB_per_formula_unit": 3.02, "dimensions_of_bonding": 3, "is_polar": false, "nearest_neighbours_Å": {"Co–Pd": 2.59, "Pd–Pd": 2.72}, "neighbours": {"Co": "6 Pd at 2.59 Å and 6 Co at 2.72 Å [cuboctahedron]", "Pd1": "12 Pd (6 at 2.72 and 6 at 2.81 Å) [cuboctahedron]", "Pd2": "3 Co at 2.59 Å and 9 Pd (6 at 2.72 and 3 at 2.81 Å) [cuboctahedron]"}, "lowest_mixture_of_other_formulas": [{"formula": "CoPd2", "space_group": "I4/mmm", "share_of_atoms": 0.625, "formation_energy_eV_per_atom": -0.025, "structure_is_from": "Alexandria"}, {"formula": "CoPd8", "space_group": "I4/mmm", "share_of_atoms": 0.375, "formation_energy_eV_per_atom": -0.021, "structure_is_from": "OQMD"}], "energy_above_that_mixture_meV_per_atom": 30}, "measured": ["Measured on CoPd3 (phase not stated): saturation moment per atom 0.84 μB.", "Measured on CoPd3 (alloy, Fm-3m): saturation moment per atom 0.85 μB (magnetic induction)."], "structure": {"cell": {"a": 2.718, "c": 26.373}, "sites": [["Co", "3a", 0, 0, 0], ["Pd", "3b", 0, 0, 0.5], ["Pd", "6c", 0, 0, 0.2552]], "relaxed_in": "r²SCAN", "before_relaxation": {"source": "a guess, made by putting other elements into another crystal's structure, and relaxing or resizing it with learned potentials", "space_group": "R-3m", "cell": {"a": 2.724, "c": 26.302}, "sites": [["Co", "3a", 0, 0, 0], ["Pd", "3b", 0, 0, 0.5], ["Pd", "6c", 0, 0, 0.2553]]}}, "notes_on_the_results": {"notes": ["Another structure of this formula, one from Alexandria in space group P4/mmm, lies 26 meV per atom below the crystal. That structure has a formation energy of −0.019 eV per atom and 14.1 Å³ per atom, and is listed with 4 atoms in its primitive cell. On its own mesh of k-points, that structure's gap is zero in r²SCAN.", "The relaxed crystal is itself among the listed phases, one built by analogy with a form of CoPt₃."]}, "run_times": {"relaxation_and_ground_state": ["The learned potential PET-OMat, first guess at the structure, which DFT may not use (4 atoms): 11 s on 4 vCPUs (AMD EPYC).", "r²SCAN single point, 6 runs: from 6 s (4 atoms, 784 k-points, light settings) to 14 s (8 atoms, 392 k-points, spin-polarised, light settings) on 4 vCPUs (AMD EPYC), summing to 56 s.", "r²SCAN single point, 7 runs (spin-polarised): from 14 s (8 atoms, 392 k-points, light settings) to 53 s (16 atoms, 400 k-points, light settings) on 16 vCPUs (AMD EPYC), summing to 4.2 min.", "r²SCAN relaxation (4 atoms, 784 k-points, spin-polarised, 6 steps): 18 s on 4 vCPUs (AMD EPYC).", "r²SCAN relaxation, 5 runs (spin-polarised): from 25 s (8 atoms, 360 k-points, 6 steps) to 65 s (16 atoms, 180 k-points, 6 steps) on 16 vCPUs (AMD EPYC), summing to 3.1 min.", "r²SCAN single point (4 atoms, 784 k-points, spin-polarised, light settings): 18 s on 4 vCPUs (AMD EPYC).", "r²SCAN single point (8 atoms, 392 k-points, spin-polarised, light settings): 19 s on 16 vCPUs (AMD EPYC).", "r²SCAN single point with band energies (4 atoms, 5,400 k-points, bands at 338 k-points, spin-polarised): 13 s on 16 vCPUs (AMD EPYC).", "Together these used 2.2 vCPU-hours."]}}